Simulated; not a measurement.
{"formula": "Zr3Mo", "space_group": "P4/mmm", "property": "Bader charges", "method": {"name": "r²SCAN, with Bader's analysis of the density", "program": "our DFT code", "known_error": "In our tests on over 100 crystals, our DFT code's and VASP's mean charges of an element differed by 0.01 e in the median, and by about 0.3 e at most, in perchlorates, where our DFT code's match a calculation with all the electrons."}, "notes": ["Sites are numbered by element in the order of the structure's list, and are given only where an element's atoms differ by 0.05 e or more.", "A Bader charge is not an oxidation state: in a salt it's usually smaller, and in an alloy it also counts how the atoms share the space.", "Our own script averages the atoms' charges, and gives any maximum of the density on a bond between two like atoms of a non-metal or metalloid to those atoms.", "Electrons between the atoms, as in an electride, count as an atom's unless the density has a maximum there."], "caution": "The crystal's structure or ground state is in some doubt; see the notes after the results.", "values": {"mean_charges_e": {"Zr": 0.46, "Mo": -1.39}, "charges_of_unlike_sites_e": {"Zr1": 0.0, "Zr2": 0.69}, "mean_basin_volumes_Å3": {"Zr": 19.9, "Mo": 24.0}}, "structure": {"cell": {"a": 3.382, "c": 7.323}, "sites": [["Zr", "1a", 0, 0, 0], ["Zr", "2h", 0.5, 0.5, 0.2845], ["Mo", "1b", 0, 0, 0.5]], "relaxed_in": "r²SCAN", "starting_structure": "a calculated one from the Alexandria database"}, "ground_state": {"method": "r²SCAN", "program": "our DFT code", "energy_above_hull_meV_per_atom": 98, "magnetic_order": "none"}, "notes_on_the_results": {"notes": ["The remaining notes are on the crystal's structure and ground state.", "Another structure of this formula, one from Alexandria in space group Imm2, lies 38 meV per atom below the crystal."]}, "run_times": {"this_property": ["Our DFT code, r²SCAN single point with Bader charges (4 atoms, 2,400 k-points): 21 s on 4 vCPUs (Intel Xeon)."]}}